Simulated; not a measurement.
{"material": "amorphous B₁O₀.₃₃N₀.₇₈ on 4H-SiC", "family": "amorphous insulators on GaN and silicon carbide", "design": {"channel": "4H-SiC", "host": "B", "guest": null, "share": 0.4, "nitrogen": 0.7}, "what": "one cell of amorphous B₁O₀.₃₃N₀.₇₈", "formula": "B71N55O24", "method": "Quenched from the melt with the learned potential PET-MAD, which also gave the vibrations, and relaxed with its cell in r²SCAN (our DFT code). The gap with vibrations is from one snapshot, so its difference from the gap at rest is noisy. A gap is at Γ. It passes over one filled level for every 20 anions, and up to as many empty ones that are spread over fewer than ten atoms. The optical permittivity is from r²SCAN in VASP.", "check_against_measurements": {"summary": "Barriers for holes were compared with 18 photoemission values from three groups, mostly of simple oxides on GaN. A change of insulator within one group's values was 0.63 eV off, against 1.03 eV for predicting no change, but among the metal oxides alone it was hardly better than predicting no change. Barriers for electrons failed the same check (1.6 eV off, no better than no change), and oxynitrides, the interface's own dipole and the other properties are unchecked.", "properties": {"barrier for holes": {"bar": "missed, with an error in a change of 0.63 eV, where 0.5 was allowed and predicting no change gives 1.03", "least_change_taken_as_resolved": "0.65 eV"}}, "failed": {"barrier for electrons": "an error in a change of 1.63 eV, against a bar of 0.50 and 1.60 for predicting no change"}}, "known_limit": "Against 12 measured cases on GaN and SiC, ten of this method's conduction edges were within about 0.8 eV, as often high as low. MgO's was about 3 eV too low, and that of an oxide of Al and Ti 1.5 eV too high. So a change in the barrier for electrons between insulators was no better than predicting none.", "caveats": ["By our own rule, a cell is partly crystallised if its cations' strongest Bragg peak is over half a perfect crystal's. Glassy ones have 0.15 to 0.4 of it, and some lie between.", "The hybrid's gaps of these glasses can miss those of real films by about 2 eV either way. Silica's is 9.9 eV against a measured 8.9 (Afanas'ev and Stesmans, 2000), and MgO's barriers on GaN are 2.3 eV for holes and 0.1 for electrons, against a measured 1.2 and 2.8 (Supardan and colleagues, 2019)."], "quench_ps": 14.1, "partly_crystallised": false, "density_g_cm3": 1.623, "optical_permittivity_zz": 2.713, "gap_ev": {"r2scan": 4.145, "hse06": 5.046, "dielectric_dependent_pbe0": 6.904, "dielectric_dependent_pbe0_with_vibrations": 6.755}, "cations": {"B": {"anions_around": 2.944, "median_bond_angstrom": 1.439}}, "largest_force_left_ev_angstrom": 0.043, "structure_from_learned_potential": {"lattice_angstrom": [[12.473, 0.0, 0.0], [0.0, 12.473, 0.0], [0.0, 0.0, 12.473]], "sites_fractional": [["B", 0.1972, 0.934, 0.7724], ["N", 0.9598, 0.5129, 0.3594], ["B", 0.5493, 0.4325, 0.515], ["B", 0.3842, 0.7356, 0.5517], ["N", 0.1351, 0.5442, 0.0109], ["N", 0.1415, 0.837, 0.3534], ["O", 0.8803, 0.3351, 0.3587], ["N", 0.2505, 0.8398, 0.1788], ["B", 0.4214, 0.5248, 0.9677], ["B", 0.4401, 0.3517, 0.8798], ["B", 0.6146, 0.9765, 0.7126], ["B", 0.6207, 0.1414, 0.0251], ["N", 0.4346, 0.8374, 0.2773], ["O", 0.2056, 0.6361, 0.1723], ["B", 0.423, 0.8395, 0.9604], ["N", 0.3514, 0.1408, 0.2097], ["O", 0.7514, 0.3454, 0.6435], ["B", 0.2047, 0.7319, 0.1216], ["B", 0.9999, 0.9754, 0.0843], ["B", 0.4968, 0.7411, 0.2975], ["N", 0.6088, 0.0233, 0.82], ["O", 0.7086, 0.1295, 0.9576], ["B", 0.4563, 0.6976, 0.1014], ["B", 0.522, 0.0616, 0.5675], ["N", 0.5324, 0.1436, 0.5042], ["O", 0.9591, 0.122, 0.9149], ["B", 0.7131, 0.3086, 0.5439], ["B", 0.3007, 0.0979, 0.113], ["B", 0.1221, 0.341, 0.2349], ["O", 0.1128, 0.4526, 0.8384], ["O", 0.1985, 0.2301, 0.8387], ["B", 0.1465, 0.7411, 0.7782], ["B", 0.8204, 0.7037, 0.5201], ["N", 0.7177, 0.9341, 0.6819], ["B", 0.9905, 0.4331, 0.6602], ["N", 0.1686, 0.419, 0.1673], ["B", 0.3511, 0.2544, 0.2194], ["B", 0.1365, 0.5439, 0.134], ["N", 0.9966, 0.6835, 0.346], ["N", 0.437, 0.6269, 0.0173], ["N", 0.3218, 0.0945, 0.0026], ["B", 0.1107, 0.1402, 0.1398], ["B", 0.8816, 0.2436, 0.4242], ["B", 0.3283, 0.4116, 0.3365], ["N", 0.1956, 0.9297, 0.6555], ["N", 0.9746, 0.1725, 0.3986], ["O", 0.2839, 0.7825, 0.5394], ["O", 0.5749, 0.5232, 0.4576], ["N", 0.2067, 0.9346, 0.0007], ["N", 0.1166, 0.1976, 0.0199], ["B", 0.6413, 0.1061, 0.194], ["N", 0.174, 0.2964, 0.5256], ["N", 0.2245, 0.0332, 0.8298], ["N", 0.5302, 0.9738, 0.6316], ["B", 0.707, 0.0642, 0.8694], ["B", 0.5123, 0.6143, 0.4544], ["N", 0.952, 0.3411, 0.6369], ["B", 0.7216, 0.8602, 0.5925], ["N", 0.0069, 0.086, 0.1062], ["N", 0.3407, 0.3175, 0.1173], ["B", 0.8498, 0.3058, 0.6076], ["B", 0.086, 0.548, 0.7865], ["N", 0.4555, 0.4194, 0.9766], ["B", 0.4143, 0.3249, 0.0265], ["B", 0.0502, 0.2299, 0.328], ["B", 0.1791, 0.9342, 0.1176], ["N", 0.169, 0.7407, 0.0104], ["O", 0.489, 0.2626, 0.6523], ["N", 0.5231, 0.0872, 0.9868], ["B", 0.1783, 0.8384, 0.9474], ["N", 0.4283, 0.2514, 0.9372], ["O", 0.2087, 0.365, 0.9784], ["B", 0.8971, 0.0318, 0.9139], ["B", 0.205, 0.1347, 0.7793], ["N", 0.3958, 0.4863, 0.2907], ["B", 0.1473, 0.4569, 0.9417], ["N", 0.026, 0.5356, 0.6847], ["O", 0.2448, 0.4357, 0.4065], ["N", 0.8163, 0.7925, 0.5909], ["B", 0.286, 0.0548, 0.2592], ["N", 0.1832, 0.1348, 0.6645], ["N", 0.4137, 0.3957, 0.7762], ["B", 0.8692, 0.8533, 0.0027], ["B", 0.2257, 0.8769, 0.2964], ["B", 0.5397, 0.2428, 0.5525], ["B", 0.8091, 0.9473, 0.7513], ["B", 0.9533, 0.6052, 0.4267], ["O", 0.0664, 0.9029, 0.1307], ["N", 0.4145, 0.6247, 0.5173], ["B", 0.9652, 0.6252, 0.635], ["N", 0.8112, 0.2443, 0.5132], ["O", 0.3795, 0.7658, 0.889], ["N", 0.1701, 0.8391, 0.833], ["O", 0.3367, 0.5545, 0.6826], ["O", 0.8986, 0.8833, 0.7424], ["B", 0.6458, 0.7508, 0.4493], ["B", 0.0695, 0.7638, 0.3482], ["O", 0.4601, 0.9243, 0.905], ["N", 0.4802, 0.6619, 0.209], ["N", 0.1048, 0.2237, 0.2282], ["B", 0.4389, 0.5668, 0.2469], ["N", 0.0881, 0.0381, 0.5191], ["N", 0.636, 0.841, 0.5189], ["N", 0.4566, 0.44, 0.585], ["N", 0.204, 0.0477, 0.1644], ["B", 0.1371, 0.6446, 0.9537], ["B", 0.3747, 0.8385, 0.174], ["B", 0.1699, 0.3614, 0.4367], ["O", 0.9533, 0.7107, 0.7014], ["B", 0.368, 0.504, 0.775], ["O", 0.4633, 0.793, 0.5961], ["B", 0.0022, 0.5852, 0.2782], ["B", 0.1747, 0.2214, 0.5956], ["B", 0.2141, 0.8186, 0.6158], ["N", 0.8094, 0.0215, 0.838], ["N", 0.8152, 0.7661, 0.0244], ["B", 0.0196, 0.1397, 0.0047], ["B", 0.0282, 0.0997, 0.4646], ["B", 0.2503, 0.023, 0.9428], ["B", 0.5202, 0.8801, 0.5476], ["N", 0.6068, 0.332, 0.5079], ["N", 0.3008, 0.9673, 0.3276], ["O", 0.3386, 0.3019, 0.3157], ["B", 0.8915, 0.7972, 0.6765], ["B", 0.4252, 0.1424, 0.9706], ["B", 0.7527, 0.7863, 0.1104], ["B", 0.3981, 0.5388, 0.5917], ["O", 0.4556, 0.9254, 0.455], ["N", 0.0758, 0.348, 0.3518], ["B", 0.243, 0.369, 0.0952], ["B", 0.1582, 0.029, 0.6075], ["N", 0.1172, 0.646, 0.8381], ["B", 0.5296, 0.0093, 0.9024], ["N", 0.9239, 0.9468, 0.9935], ["N", 0.9119, 0.6275, 0.5312], ["B", 0.451, 0.3618, 0.6712], ["N", 0.5521, 0.707, 0.3921], ["B", 0.4048, 0.9136, 0.3626], ["O", 0.1642, 0.7363, 0.6704], ["B", 0.6751, 0.9146, 0.2214], ["N", 0.6588, 0.0138, 0.246], ["B", 0.3873, 0.663, 0.9182], ["N", 0.4325, 0.8124, 0.0763], ["N", 0.6276, 0.1871, 0.1288], ["N", 0.3613, 0.5611, 0.8729], ["B", 0.9665, 0.4007, 0.3595], ["O", 0.7416, 0.6911, 0.4457], ["N", 0.6942, 0.8123, 0.1934], ["O", 0.0316, 0.5643, 0.1789], ["B", 0.1756, 0.2531, 0.9415]]}, "structure_after_r2scan": {"lattice_angstrom": [[13.063, 0.51, -0.404], [0.51, 12.593, 0.077], [-0.404, 0.077, 11.986]], "sites_fractional": [["B", 0.1998, 0.9249, 0.7565], ["N", 0.9664, 0.5321, 0.3377], ["B", 0.5614, 0.4226, 0.5168], ["B", 0.4021, 0.7321, 0.5523], ["N", 0.16, 0.5353, 0.9987], ["N", 0.1586, 0.8261, 0.3539], ["O", 0.8906, 0.363, 0.3465], ["N", 0.2562, 0.8266, 0.178], ["B", 0.42, 0.4892, 0.96], ["B", 0.4144, 0.321, 0.8639], ["B", 0.6109, 0.9588, 0.7307], ["B", 0.571, 0.1304, 0.0208], ["N", 0.4392, 0.8247, 0.2734], ["O", 0.2185, 0.6255, 0.1723], ["B", 0.4194, 0.8079, 0.9525], ["N", 0.3431, 0.1226, 0.2153], ["O", 0.7724, 0.3712, 0.6219], ["B", 0.2146, 0.7211, 0.1192], ["B", 0.999, 0.9798, 0.112], ["B", 0.4979, 0.7239, 0.3001], ["N", 0.5973, 0.9872, 0.845], ["O", 0.6704, 0.0991, 0.9951], ["B", 0.4448, 0.6639, 0.1033], ["B", 0.547, 0.0484, 0.5591], ["N", 0.5754, 0.1276, 0.4921], ["O", 0.9435, 0.0941, 0.9196], ["B", 0.7306, 0.3143, 0.5319], ["B", 0.2914, 0.0859, 0.1135], ["B", 0.1316, 0.342, 0.2231], ["O", 0.1281, 0.4501, 0.8189], ["O", 0.1782, 0.2169, 0.8236], ["B", 0.1633, 0.7351, 0.7591], ["B", 0.8316, 0.7221, 0.5098], ["N", 0.7115, 0.9199, 0.7032], ["B", 0.0052, 0.4572, 0.6278], ["N", 0.1865, 0.4105, 0.1621], ["B", 0.3517, 0.2354, 0.2248], ["B", 0.1569, 0.5356, 0.1259], ["N", 0.0133, 0.6939, 0.323], ["N", 0.4322, 0.5905, 0.0174], ["N", 0.3017, 0.0813, 0.9986], ["B", 0.1126, 0.1396, 0.1352], ["B", 0.8932, 0.2654, 0.4036], ["B", 0.3297, 0.3951, 0.341], ["N", 0.2006, 0.9223, 0.6348], ["N", 0.9805, 0.1914, 0.3752], ["O", 0.3025, 0.7751, 0.5328], ["O", 0.5946, 0.5135, 0.4707], ["N", 0.1944, 0.9269, 0.9951], ["N", 0.1023, 0.1857, 0.0062], ["B", 0.5713, 0.2153, 0.1948], ["N", 0.1746, 0.2967, 0.5173], ["N", 0.216, 0.0215, 0.8182], ["N", 0.5342, 0.9737, 0.635], ["B", 0.6844, 0.0309, 0.9058], ["B", 0.5341, 0.6082, 0.463], ["N", 0.9617, 0.3745, 0.5964], ["B", 0.7197, 0.8534, 0.6057], ["N", 0.0128, 0.0897, 0.1169], ["N", 0.3485, 0.2948, 0.1161], ["B", 0.8655, 0.336, 0.5794], ["B", 0.1088, 0.5486, 0.7656], ["N", 0.4425, 0.3807, 0.9647], ["B", 0.4359, 0.2839, 0.0363], ["B", 0.0554, 0.2444, 0.313], ["B", 0.1775, 0.9277, 0.1162], ["N", 0.1797, 0.7318, 0.0019], ["O", 0.491, 0.2443, 0.6219], ["N", 0.492, 0.0636, 0.9885], ["B", 0.1813, 0.8304, 0.938], ["N", 0.3982, 0.2218, 0.9083], ["O", 0.2032, 0.3428, 0.9717], ["B", 0.8761, 0.0209, 0.948], ["B", 0.1938, 0.1227, 0.7652], ["N", 0.3998, 0.4626, 0.3033], ["B", 0.1613, 0.4463, 0.9289], ["N", 0.0479, 0.5505, 0.6586], ["O", 0.2457, 0.4291, 0.4011], ["N", 0.8194, 0.7983, 0.5958], ["B", 0.2827, 0.0409, 0.2631], ["N", 0.1784, 0.1235, 0.6449], ["N", 0.4017, 0.371, 0.751], ["B", 0.8252, 0.9296, 0.1212], ["B", 0.2364, 0.8633, 0.2977], ["B", 0.561, 0.2326, 0.54], ["B", 0.7981, 0.9344, 0.7795], ["B", 0.9631, 0.6262, 0.4026], ["O", 0.0732, 0.9016, 0.1377], ["N", 0.4387, 0.6232, 0.5176], ["B", 0.9875, 0.6483, 0.6166], ["N", 0.8269, 0.26, 0.4937], ["O", 0.3936, 0.7346, 0.8729], ["N", 0.1815, 0.8303, 0.8183], ["O", 0.3395, 0.544, 0.6571], ["O", 0.8925, 0.8814, 0.7639], ["B", 0.6517, 0.7495, 0.4514], ["B", 0.086, 0.7645, 0.337], ["O", 0.4472, 0.8986, 0.9054], ["N", 0.4686, 0.6377, 0.2214], ["N", 0.1149, 0.2275, 0.2201], ["B", 0.4345, 0.5441, 0.2618], ["N", 0.0957, 0.0356, 0.4833], ["N", 0.6354, 0.8299, 0.5318], ["N", 0.4665, 0.4296, 0.5709], ["N", 0.2027, 0.0389, 0.1642], ["B", 0.1594, 0.6364, 0.9407], ["B", 0.3737, 0.8198, 0.1701], ["B", 0.1716, 0.3646, 0.4268], ["O", 0.9767, 0.7282, 0.6922], ["B", 0.367, 0.484, 0.7528], ["O", 0.4715, 0.7925, 0.6026], ["B", 0.0196, 0.5931, 0.2583], ["B", 0.1732, 0.2156, 0.5811], ["B", 0.2254, 0.812, 0.5971], ["N", 0.7867, 0.0019, 0.8744], ["N", 0.7637, 0.9072, 0.1962], ["B", 0.0119, 0.127, 0.0024], ["B", 0.0321, 0.1054, 0.4344], ["B", 0.2351, 0.0116, 0.9377], ["B", 0.5245, 0.8718, 0.5515], ["N", 0.6204, 0.32, 0.5118], ["N", 0.3038, 0.9504, 0.3315], ["O", 0.3391, 0.2851, 0.3233], ["B", 0.8975, 0.8056, 0.6832], ["B", 0.394, 0.1237, 0.9576], ["B", 0.7132, 0.9614, 0.2756], ["B", 0.4101, 0.5322, 0.5775], ["O", 0.4666, 0.9222, 0.4519], ["N", 0.0779, 0.3599, 0.3362], ["B", 0.2533, 0.3503, 0.089], ["B", 0.1613, 0.022, 0.5821], ["N", 0.1424, 0.6405, 0.82], ["B", 0.5105, 0.9796, 0.9127], ["N", 0.8977, 0.9586, 0.0523], ["N", 0.9294, 0.6564, 0.5101], ["B", 0.4499, 0.3442, 0.6493], ["N", 0.5652, 0.6978, 0.396], ["B", 0.4102, 0.9013, 0.3591], ["O", 0.177, 0.7322, 0.6471], ["B", 0.6163, 0.1098, 0.3763], ["N", 0.5987, 0.1942, 0.2975], ["B", 0.3936, 0.6327, 0.9073], ["N", 0.4204, 0.7784, 0.0713], ["N", 0.5383, 0.2255, 0.0837], ["N", 0.3702, 0.5365, 0.8555], ["B", 0.9736, 0.4203, 0.3435], ["O", 0.7515, 0.7066, 0.4342], ["N", 0.6668, 0.0104, 0.3534], ["O", 0.0538, 0.5612, 0.1624], ["B", 0.1606, 0.2379, 0.931]]}, "run_times": ["r²SCAN and HSE06 on the channel's crystal in our DFT code (8 atoms): 8 s on 16 vCPUs (Intel Xeon).", "melt, quench and vibrations of the glass with PET-MAD, 6 runs (150 atoms): 3,141 to 7,347 s each on 4 vCPUs (AMD EPYC).", "r²SCAN relaxation of the glass in our DFT code, 6 runs (150 atoms): 185 to 853 s each on 16 vCPUs (AMD EPYC, Intel Xeon).", "levels of the glass in our DFT code, once with HSE06 and twice with dielectric-dependent PBE0, 6 runs (150 atoms): 237 to 1,122 s each on 16 vCPUs (AMD EPYC, Intel Xeon).", "melt and quench of the insulator on the channel with PET-MAD, 10 runs (320 atoms): 1,036 to 2,466 s each on 16 vCPUs (AMD EPYC).", "r²SCAN relaxation of the stack in our DFT code, 10 runs (416 atoms): 170 to 564 s each on 16 vCPUs (AMD EPYC, Intel Xeon)."]}